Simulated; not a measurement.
{"formula": "CeCo2P2", "space_group": "I4/mmm", "property": "plasma frequency and Fermi velocity", "method": {"name": "r²SCAN", "program": "The DFT code and BoltzTraP2 26.3.1", "known_error": "In our tests on 28 metals, its plasma frequencies missed the measured ones by 13% in the median and were mostly too high, most of all in the magnets Fe and FeSn, at 1.7 and 2.6 times the measured."}, "notes": ["BoltzTraP2 interpolated the bands from 355 irreducible k-points. The sums over the Fermi surface are at 300 K, without spin–orbit coupling. The plasma frequency is Drude's, unscreened. All electrons are taken to have one mean free path λ, which isn't calculated. Correlations that make electrons heavier are left out.", "These are the figures of the magnetic order that is given, and can change much with that order.", "Where Ce's 4f states lie at the Fermi level, their correlation can make the real velocity and plasma frequency far lower.", "The remaining notes are on the crystal's structure and ground state.", "r²SCAN leaves the 4f electron of trivalent Ce at the Fermi level, which can make an insulator a metal. A partly filled 4f shell has several states in r²SCAN, and a calculation can end in one that is up to 0.1 eV per atom above the lowest.", "r²SCAN can give a metal moments that are too large, or that the real one lacks, and can choose the wrong order."], "caution": "Some of these results are doubtful; see the notes after them.", "values": {"plasma_frequency_eV": 0.49, "rms_fermi_velocity_1e5_m_per_s": 0.91, "resistivity_times_mean_free_path_1e-16_ohm_m2": 205, "lowest_plasma_frequency_eV": 0.47, "highest_plasma_frequency_eV": 0.52, "resistivity_times_mean_free_path_along_best_axis_1e-16_ohm_m2": 176, "resistivity_times_mean_free_path_along_worst_axis_1e-16_ohm_m2": 223}, "structure": {"cell": {"a": 3.901, "c": 9.407}, "sites": [["Ce", "2a", 0, 0, 0], ["Co", "4d", 0, 0.5, 0.25], ["P", "4e", 0, 0, 0.3693]], "relaxed_in": "r²SCAN", "starting_structure": "a calculated one from the Materials Project"}, "ground_state": {"method": "r²SCAN", "program": "dft", "energy_above_hull_meV_per_atom": 0, "magnetic_order": "antiferromagnetic"}, "notes_on_the_results": {"notes": ["The plasma frequency is 0.47 eV in the ab plane and 0.52 along c, with a root mean square of 0.49. On their own k-mesh, these sums have 0.16 states per eV and atom at the Fermi level.", "The resistivity times λ is 223 × 10⁻¹⁶ Ω m² in the ab plane and 176 along c, with a harmonic mean of 205.", "In this method it has few carriers, whose number rests on a slight overlap of the bands, so these figures are only rough.", "The remaining notes are on the crystal's structure and ground state.", "The ground state's bands, in r²SCAN, touch or overlap only slightly, and that functional can close a real gap."]}, "run_times": {"this_property": ["r²SCAN single point with band energies, 5 runs (10 atoms, 600 k-points, spin-polarised): from 58 s (bands at 60 k-points) to 1.7 min (bands at 320 k-points) on 16 vCPUs (AMD EPYC), summing to 6.8 min.", "BoltzTraP2, band interpolation and Boltzmann transport, 3 runs (10 atoms, 16 bands): from 4 s (60 irreducible k-points) to 5 s (355 irreducible k-points) on 4 vCPUs (AMD EPYC), summing to 14 s.", "Together these used 1.8 vCPU-hours."]}}